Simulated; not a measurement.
{"formula": "Mg3Se2S", "space_group": "Cc", "property": "point defect", "of": {"defect": "Mg vacancy", "site": ["Mg", "4a", 0.0176, 0.4162, 0.0138]}, "method": {"name": "HSE06 supercell at one k-point, with the atoms held where r²SCAN+rVV10 left them after a search in PBEsol, and corrected for its size", "program": "VASP 6.6.1, with our DFT code for the band gap and the permittivities, and pydefect 0.10.1 for the correction", "known_error": "This sort of defect wasn't checked systematically, but donors' levels deeper than 0.1 eV were 0.3 eV from measured ones on average, and anion vacancies' 0.5 eV; it binds localised holes less deeply than our study in r²SCAN, by up to 2 eV in the widest gaps."}, "notes": ["VASP then ran HSE06 on six of the defect's structures and on the perfect cell, with the atoms held. Those are the states that were stable in r²SCAN or might become so, and the hybrid hasn't tested any other charge. The valence-band top is the perfect cell's highest level, moved by r²SCAN's step from its k-point to the true top, and the gap of 3.8 eV is HSE06's by our DFT code.", "The remaining notes are on the crystal's structure and ground state.", "The gap in r²SCAN+rVV10 is typically 20 to 30% too narrow, by our tests."], "caution": "Some of these results are doubtful; see the notes after them.", "structure": {"cell": {"a": 7.143, "b": 12.379, "c": 7.138, "beta": 109.4}, "sites": [["Mg", "4a", 0, 0.0774, 0], ["Mg", "4a", 0.0032, 0.2436, 0.5133], ["Mg", "4a", 0.0176, 0.4162, 0.0138], ["Se", "4a", 0.3811, 0.0839, 0.1337], ["Se", "4a", 0.3824, 0.2525, 0.6336], ["S", "4a", 0.3818, 0.4186, 0.1342]], "relaxed_in": "r²SCAN+rVV10", "starting_structure": "a calculated one from the Alexandria database"}, "values": {"host_band_gap_eV": 3.85, "stable_charges": null, "transition_levels": [{"charges": "+2/0", "above_valence_band_eV": null, "below_conduction_band_eV": null}, {"charges": "0/-1", "above_valence_band_eV": 1.4, "below_conduction_band_eV": 2.45}, {"charges": "-1/-2", "above_valence_band_eV": 1.78, "below_conduction_band_eV": 2.07}]}, "ground_state": {"method": "r²SCAN+rVV10", "program": "our DFT code", "energy_above_hull_meV_per_atom": 39, "magnetic_order": "none"}, "notes_on_the_results": {"notes": ["Charges from +4 to −2 were calculated, in a supercell of 48 atoms whose images lie 10.9 Å apart. There, at one mean-value k-point, away from Γ, VASP relaxed 55 defect structures with PBEsol, and then, with r²SCAN+rVV10, the best at each charge that the defect held. A relaxation stops, often at its first step in the second functional, once it is predicted to gain under 4 meV more in the first or 8 meV in the second, and that gain is counted. One that runs out of steps may have up to 50 meV left. The size correction (after Kumagai and Oba) uses a static permittivity of 6.5. Of three sites it is on the one that is lowest at a charge of −2, by 0.02 and 0.05 eV in PBEsol. Its other charges were started only there, and on another site its levels may differ.", "As the Fermi level rises through the gap, the defect's charge seems to go from +2 to 0, then −1, then −2. (+2/0) isn't settled: at a charge of +1, no state was found that holds its electron, but with a calculated band mass of 0.24 free-electron masses that would be bound too tightly for a hydrogen-like model. Whatever that state's energy, the charges +2 and 0 cross 1.13 eV above the valence-band top and 2.72 eV below the conduction-band bottom. The charge of 0 may not be stable at all, since the state at a charge of +1 may lie lower. (0/−1) lies 1.40 eV above the valence-band top and 2.45 eV below the conduction-band bottom. (−1/−2) lies 1.78 eV above the valence-band top and 2.07 eV below the conduction-band bottom.", "Counting from the valence-band top, the study from r²SCAN+rVV10's energies, in the same gap, has (+2/−1) unsettled at 0.93 eV; (−1/−2) at 2.38 eV. That study's energy at a charge of −1 isn't plain r²SCAN's, whose self-interaction tends to spread a carrier. The trapped hole's energy is taken from its orbital, as calculated in the same structure without that carrier.", "At a charge of −2, its nearest S (at first 2.45 Å away) moves about 0.05 Å outwards, and its 3 nearest Se (at first 2.56 Å away) move about 0.1 Å inwards. At a charge of −1, with one unpaired electron and 74% of the atoms' spin on two Se, its nearest S (at first 2.45 Å away) moves by under 0.05 Å on average, and its 3 nearest Se (at first 2.56 Å away) move about 0.1 Å inwards. At a charge of 0, one Se atom nearby moves 1.1 Å towards the site, and then has 1 Se at 2.45 Å and 2 Mg at 2.69 to 2.72 Å, while one other Se atom moves 0.6 Å. At a charge of +2, one Se atom nearby moves 3.1 Å, into the empty site, and then has 1 S at 2.54 Å and 2 Se at 2.56 Å.", "With self-interaction taken out, the study in r²SCAN traps a hole 2.38 eV from the valence-band top, at a charge of −1. Methods can differ by half an eV or more on such a carrier, even on one structure.", "At a charge of 0 at least one starting structure didn't settle, or rearranged the whole cell, and is left out. At a charge of 0 or above, the vacancy's holes can bond the anions around it in many ways. So further starting structures brought those anions together, or moved one towards the empty site. The most promising new structures, if any, were also relaxed in r²SCAN+rVV10, and count where it finds them clearly lower. A still lower one isn't ruled out.", "At a charge of +2 it has in effect become Se on Mg's site beside a vacancy of Se. No barrier to that change was calculated, so a plain vacancy may persist, with other levels. Only the nearest neighbours are listed, so longer bonds may be left out.", "HSE06 often makes so wide a gap too narrow, by a few tenths of an eV or, in the widest, by over 2 eV, so levels may lie further from one edge or both than is given, and one just inside the true gap may be missed."]}, "run_times": {"this_property": ["Our DFT code, r²SCAN single point (12 atoms, 36 k-points): 11 s on 4 vCPUs (Intel Xeon Platinum 8488C).", "Our DFT code, r²SCAN single point (12 atoms, 135 k-points): 3 s on one H100 GPU.", "Our DFT code, r²SCAN single point with band energies, 3 runs (12 atoms): from 11 s (36 k-points, bands at 13 k-points) to 34 s (36 k-points, bands at 78 k-points) on 4 vCPUs, summing to 62 s.", "Our DFT code, HSE06 single point with band energies (12 atoms, 3×3×3 k-mesh, bands at 3 k-points): 65 s on 16 vCPUs (AMD EPYC).", "Our DFT code, r²SCAN DFPT Γ-point phonons, permittivity and Born charges with their ground state (12 atoms, 36 k-points, further k-points of its own for the field's response): 52 s on 16 vCPUs (AMD EPYC).", "pydefect, finite-size charge corrections, 62 runs: 2 to 3 s each on 4 vCPUs, summing to 2.2 min.", "Its runs, timed or not, include those on the perfect crystal, and the semilocal search for the defect's structures."]}}